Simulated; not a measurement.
{"material": "amorphous Ga₀.₉Al₀.₁O₁.₅ on GaN", "family": "amorphous insulators on GaN and silicon carbide", "design": {"channel": "GaN", "host": "Ga", "guest": "Al", "share": 0.1, "nitrogen": 0}, "what": "one cell of amorphous Ga₀.₉Al₀.₁O₁.₅", "formula": "Al5Ga45O75", "method": "Quenched from the melt with the learned potential PET-MAD, which also gave the vibrations, and relaxed with its cell in r²SCAN (our DFT code). The gap with vibrations is from one snapshot, so its difference from the gap at rest is noisy. A gap is at Γ. It passes over one filled level for every 20 anions, and up to as many empty ones that are spread over fewer than ten atoms. The optical permittivity is from r²SCAN in VASP.", "check_against_measurements": {"summary": "Barriers for holes were compared with 18 photoemission values from three groups, mostly of simple oxides on GaN. A change of insulator within one group's values was 0.63 eV off, against 1.03 eV for predicting no change, but among the metal oxides alone it was hardly better than predicting no change. Barriers for electrons failed the same check (1.6 eV off, no better than no change), and oxynitrides, the interface's own dipole and the other properties are unchecked.", "properties": {"barrier for holes": {"bar": "missed, with an error in a change of 0.63 eV, where 0.5 was allowed and predicting no change gives 1.03", "least_change_taken_as_resolved": "0.65 eV"}}, "failed": {"barrier for electrons": "an error in a change of 1.63 eV, against a bar of 0.50 and 1.60 for predicting no change"}}, "known_limit": "Against 12 measured cases on GaN and SiC, ten of this method's conduction edges were within about 0.8 eV, as often high as low. MgO's was about 3 eV too low, and that of an oxide of Al and Ti 1.5 eV too high. So a change in the barrier for electrons between insulators was no better than predicting none.", "caveats": ["By our own rule, a cell is partly crystallised if its cations' strongest Bragg peak is over half a perfect crystal's. Glassy ones have 0.15 to 0.4 of it, and some lie between.", "The hybrid's gaps of these glasses can miss those of real films by about 2 eV either way. Silica's is 9.9 eV against a measured 8.9 (Afanas'ev and Stesmans, 2000), and MgO's barriers on GaN are 2.3 eV for holes and 0.1 for electrons, against a measured 1.2 and 2.8 (Supardan and colleagues, 2019)."], "quench_ps": 15.0, "partly_crystallised": false, "density_g_cm3": 4.921, "optical_permittivity_zz": 3.397, "gap_ev": {"r2scan": 2.732, "hse06": 3.894, "dielectric_dependent_pbe0": 5.084, "dielectric_dependent_pbe0_with_vibrations": 4.947}, "cations": {"Al": {"anions_around": 4.2, "median_bond_angstrom": 1.79}, "Ga": {"anions_around": 4.622, "median_bond_angstrom": 1.897}}, "largest_force_left_ev_angstrom": 0.043, "structure_from_learned_potential": {"lattice_angstrom": [[11.486, 0.0, 0.0], [0.0, 11.486, 0.0], [0.0, 0.0, 11.486]], "sites_fractional": [["O", 0.12, 0.9188, 0.9584], ["O", 0.9391, 0.258, 0.5781], ["O", 0.0746, 0.7383, 0.3382], ["O", 0.5929, 0.3818, 0.5172], ["Ga", 0.2552, 0.0123, 0.5852], ["Ga", 0.1727, 0.1539, 0.8008], ["Ga", 0.7416, 0.0452, 0.4638], ["Ga", 0.9115, 0.1446, 0.2213], ["O", 0.3622, 0.4305, 0.9073], ["O", 0.154, 0.1529, 0.589], ["Ga", 0.3035, 0.8169, 0.1949], ["Ga", 0.0872, 0.923, 0.7969], ["Ga", 0.8113, 0.9161, 0.1153], ["O", 0.682, 0.9033, 0.2132], ["O", 0.1116, 0.3865, 0.6994], ["O", 0.2227, 0.0065, 0.749], ["O", 0.4464, 0.1641, 0.8976], ["Ga", 0.496, 0.7545, 0.0088], ["Ga", 0.001, 0.6988, 0.6303], ["Ga", 0.9756, 0.414, 0.6122], ["O", 0.9689, 0.6303, 0.0977], ["Ga", 0.6527, 0.2271, 0.8457], ["Ga", 0.8082, 0.0808, 0.9415], ["Ga", 0.4703, 0.7832, 0.4172], ["O", 0.0281, 0.116, 0.1024], ["Ga", 0.0722, 0.5892, 0.4013], ["Ga", 0.7851, 0.6107, 0.037], ["Ga", 0.194, 0.3994, 0.2996], ["O", 0.2376, 0.7243, 0.0827], ["O", 0.6843, 0.6087, 0.5525], ["O", 0.4789, 0.9875, 0.7653], ["O", 0.7826, 0.6736, 0.8783], ["O", 0.609, 0.7128, 0.3504], ["Ga", 0.4337, 0.1384, 0.7296], ["O", 0.7747, 0.4934, 0.1536], ["Ga", 0.0495, 0.1993, 0.4717], ["O", 0.8288, 0.0495, 0.6089], ["O", 0.5811, 0.2543, 0.2401], ["Ga", 0.5386, 0.6383, 0.6121], ["Ga", 0.6507, 0.7379, 0.2014], ["O", 0.194, 0.9796, 0.434], ["O", 0.5571, 0.8035, 0.5524], ["O", 0.3978, 0.0946, 0.5715], ["Ga", 0.4096, 0.2717, 0.2477], ["Ga", 0.8469, 0.5455, 0.8014], ["Ga", 0.0597, 0.5047, 0.0867], ["Ga", 0.8596, 0.4891, 0.289], ["O", 0.6125, 0.138, 0.4507], ["Ga", 0.9056, 0.1546, 0.7014], ["O", 0.9762, 0.8558, 0.7065], ["O", 0.6709, 0.2852, 0.9996], ["O", 0.8337, 0.2872, 0.2048], ["O", 0.5194, 0.504, 0.7185], ["O", 0.8001, 0.7499, 0.1276], ["O", 0.5262, 0.0643, 0.0936], ["O", 0.7036, 0.8619, 0.7233], ["O", 0.2049, 0.2482, 0.2168], ["O", 0.4657, 0.8162, 0.1658], ["Ga", 0.1952, 0.8147, 0.4393], ["O", 0.3872, 0.8849, 0.9661], ["Ga", 0.8317, 0.8846, 0.6228], ["Ga", 0.5347, 0.9595, 0.2111], ["Ga", 0.7472, 0.7243, 0.4485], ["O", 0.3982, 0.6396, 0.9461], ["O", 0.6551, 0.0731, 0.8907], ["O", 0.0205, 0.0955, 0.7995], ["O", 0.2111, 0.4714, 0.1433], ["Al", 0.5057, 0.3737, 0.6361], ["O", 0.7891, 0.3963, 0.4016], ["O", 0.4279, 0.627, 0.4968], ["O", 0.7651, 0.8908, 0.465], ["O", 0.4557, 0.7196, 0.7359], ["O", 0.3209, 0.7715, 0.3459], ["O", 0.997, 0.5923, 0.7546], ["Ga", 0.7274, 0.4568, 0.539], ["O", 0.1455, 0.5373, 0.9436], ["O", 0.9986, 0.3573, 0.0553], ["O", 0.0427, 0.1259, 0.3324], ["Ga", 0.1409, 0.5218, 0.7885], ["Ga", 0.3621, 0.4938, 0.4491], ["O", 0.4869, 0.9475, 0.3647], ["O", 0.3674, 0.4026, 0.3179], ["Al", 0.4086, 0.554, 0.815], ["O", 0.146, 0.7143, 0.5628], ["O", 0.3668, 0.1421, 0.3345], ["O", 0.2074, 0.2243, 0.9497], ["O", 0.6098, 0.6512, 0.0728], ["Ga", 0.1154, 0.2488, 0.0797], ["Ga", 0.7419, 0.8271, 0.8725], ["Al", 0.4705, 0.0832, 0.437], ["O", 0.9608, 0.8944, 0.1839], ["Ga", 0.2077, 0.0875, 0.3038], ["Al", 0.566, 0.2152, 0.0902], ["Ga", 0.5395, 0.8617, 0.6979], ["Ga", 0.2816, 0.7348, 0.6747], ["O", 0.8054, 0.0804, 0.1038], ["O", 0.1462, 0.3283, 0.4519], ["O", 0.8142, 0.1343, 0.3548], ["Ga", 0.081, 0.9643, 0.1038], ["Ga", 0.2267, 0.3056, 0.6022], ["O", 0.2796, 0.5763, 0.7276], ["O", 0.6019, 0.8563, 0.9431], ["Ga", 0.7129, 0.2623, 0.3332], ["O", 0.3645, 0.383, 0.5706], ["O", 0.5556, 0.2546, 0.7209], ["O", 0.2997, 0.2397, 0.7425], ["O", 0.8628, 0.7355, 0.5687], ["O", 0.8197, 0.2069, 0.8299], ["Al", 0.3551, 0.2805, 0.9447], ["Ga", 0.2475, 0.814, 0.946], ["O", 0.0229, 0.4786, 0.2826], ["O", 0.8486, 0.6505, 0.3336], ["O", 0.8232, 0.4432, 0.6754], ["Ga", 0.9507, 0.7321, 0.2236], ["O", 0.9839, 0.5438, 0.5244], ["O", 0.314, 0.8553, 0.5724], ["Ga", 0.818, 0.3627, 0.061], ["Ga", 0.5066, 0.0008, 0.9323], ["Ga", 0.2873, 0.5487, 0.024], ["O", 0.2188, 0.9627, 0.1918], ["O", 0.8237, 0.4716, 0.9396], ["O", 0.8478, 0.9227, 0.9469], ["O", 0.219, 0.5357, 0.3934], ["O", 0.4233, 0.2816, 0.0871], ["O", 0.1899, 0.7804, 0.8008]]}, "structure_after_r2scan": {"lattice_angstrom": [[11.354, -0.064, -0.115], [-0.064, 11.583, -0.111], [-0.115, -0.111, 11.477]], "sites_fractional": [["O", 0.1221, 0.921, 0.9565], ["O", 0.9361, 0.2556, 0.5784], ["O", 0.0745, 0.7363, 0.3385], ["O", 0.5897, 0.3781, 0.5178], ["Ga", 0.2566, 0.012, 0.5853], ["Ga", 0.1726, 0.1557, 0.7986], ["Ga", 0.7462, 0.0419, 0.4591], ["Ga", 0.9125, 0.1464, 0.22], ["O", 0.3635, 0.4315, 0.9079], ["O", 0.1563, 0.1538, 0.5868], ["Ga", 0.3033, 0.8171, 0.1955], ["Ga", 0.0908, 0.9249, 0.7951], ["Ga", 0.8122, 0.9147, 0.116], ["O", 0.6831, 0.905, 0.214], ["O", 0.11, 0.3874, 0.7004], ["O", 0.2251, 0.01, 0.7478], ["O", 0.4518, 0.1675, 0.8983], ["Ga", 0.4963, 0.757, 0.0052], ["Ga", 0.9995, 0.6983, 0.6318], ["Ga", 0.9745, 0.4121, 0.6073], ["O", 0.9669, 0.6285, 0.0967], ["Ga", 0.6525, 0.2246, 0.8502], ["Ga", 0.8113, 0.0782, 0.9429], ["Ga", 0.4717, 0.7836, 0.4172], ["O", 0.0292, 0.1161, 0.1001], ["Ga", 0.0713, 0.5902, 0.4041], ["Ga", 0.7811, 0.6086, 0.0376], ["Ga", 0.1907, 0.4029, 0.3008], ["O", 0.2356, 0.7265, 0.0806], ["O", 0.6797, 0.6048, 0.5454], ["O", 0.4784, 0.9894, 0.7646], ["O", 0.7814, 0.6719, 0.8788], ["O", 0.6072, 0.7142, 0.3479], ["Ga", 0.4354, 0.1394, 0.7301], ["O", 0.7719, 0.4921, 0.1525], ["Ga", 0.047, 0.1991, 0.4717], ["O", 0.8269, 0.0482, 0.6088], ["O", 0.5772, 0.2522, 0.2423], ["Ga", 0.5402, 0.6406, 0.6142], ["Ga", 0.6473, 0.7409, 0.1999], ["O", 0.1909, 0.9754, 0.4354], ["O", 0.5612, 0.8047, 0.5523], ["O", 0.4002, 0.0952, 0.5709], ["Ga", 0.3973, 0.2702, 0.2446], ["Ga", 0.8469, 0.5446, 0.8029], ["Ga", 0.0598, 0.5051, 0.0868], ["Ga", 0.8576, 0.4867, 0.2893], ["O", 0.6173, 0.136, 0.4481], ["Ga", 0.9029, 0.1559, 0.7021], ["O", 0.9788, 0.8574, 0.7022], ["O", 0.6696, 0.284, 0.0035], ["O", 0.8348, 0.2874, 0.2052], ["O", 0.5222, 0.5064, 0.7207], ["O", 0.7993, 0.7496, 0.1299], ["O", 0.5249, 0.0639, 0.0937], ["O", 0.7061, 0.8652, 0.7251], ["O", 0.2064, 0.255, 0.2158], ["O", 0.4665, 0.8167, 0.1639], ["Ga", 0.1957, 0.8124, 0.4407], ["O", 0.3891, 0.8853, 0.9631], ["Ga", 0.8317, 0.8844, 0.6213], ["Ga", 0.535, 0.9615, 0.2112], ["Ga", 0.7477, 0.7208, 0.4468], ["O", 0.3957, 0.6414, 0.9442], ["O", 0.6568, 0.0717, 0.8916], ["O", 0.0207, 0.0949, 0.7962], ["O", 0.2135, 0.4788, 0.1458], ["Al", 0.5075, 0.3742, 0.6394], ["O", 0.788, 0.3952, 0.4015], ["O", 0.4258, 0.6289, 0.4994], ["O", 0.7718, 0.8884, 0.4599], ["O", 0.4587, 0.7234, 0.7357], ["O", 0.3209, 0.7712, 0.3454], ["O", 0.9966, 0.5963, 0.7571], ["Ga", 0.7253, 0.4557, 0.5375], ["O", 0.1445, 0.5351, 0.9437], ["O", 0.9978, 0.3572, 0.0537], ["O", 0.0468, 0.1253, 0.3308], ["Ga", 0.1401, 0.5239, 0.788], ["Ga", 0.3637, 0.4921, 0.4531], ["O", 0.4859, 0.9482, 0.3639], ["O", 0.3665, 0.4001, 0.3227], ["Al", 0.4091, 0.552, 0.8159], ["O", 0.1444, 0.7131, 0.5621], ["O", 0.3637, 0.1408, 0.335], ["O", 0.2068, 0.2254, 0.9482], ["O", 0.6077, 0.6514, 0.0698], ["Ga", 0.1155, 0.2495, 0.0777], ["Ga", 0.7452, 0.8243, 0.8722], ["Al", 0.4718, 0.0844, 0.4361], ["O", 0.9644, 0.893, 0.1834], ["Ga", 0.2075, 0.0798, 0.3086], ["Al", 0.5621, 0.2152, 0.0916], ["Ga", 0.5402, 0.8649, 0.697], ["Ga", 0.2843, 0.7346, 0.6744], ["O", 0.8051, 0.0778, 0.1053], ["O", 0.1388, 0.3317, 0.4554], ["O", 0.8196, 0.1353, 0.3556], ["Ga", 0.0806, 0.9651, 0.1012], ["Ga", 0.225, 0.3077, 0.6041], ["O", 0.2794, 0.5775, 0.7279], ["O", 0.6063, 0.8568, 0.9446], ["Ga", 0.7127, 0.2587, 0.3338], ["O", 0.3636, 0.3844, 0.5751], ["O", 0.5582, 0.2562, 0.7223], ["O", 0.3019, 0.242, 0.7455], ["O", 0.8567, 0.7319, 0.5738], ["O", 0.8212, 0.2044, 0.8341], ["Al", 0.3555, 0.2821, 0.9406], ["Ga", 0.2466, 0.8135, 0.9457], ["O", 0.0227, 0.4785, 0.2815], ["O", 0.8489, 0.6478, 0.3338], ["O", 0.8234, 0.4433, 0.674], ["Ga", 0.95, 0.7311, 0.2229], ["O", 0.982, 0.5427, 0.5248], ["O", 0.3147, 0.8556, 0.5739], ["Ga", 0.8168, 0.3625, 0.0609], ["Ga", 0.5088, 0.9998, 0.9321], ["Ga", 0.2888, 0.5484, 0.0238], ["O", 0.2205, 0.9622, 0.1916], ["O", 0.8196, 0.4701, 0.9381], ["O", 0.852, 0.9221, 0.9488], ["O", 0.2188, 0.5357, 0.3983], ["O", 0.4198, 0.2815, 0.0861], ["O", 0.1912, 0.7825, 0.7979]]}, "run_times": ["r²SCAN and HSE06 on the channel's crystal in our DFT code (4 atoms): 11 s on 16 vCPUs (Intel Xeon).", "melt, quench and vibrations of the glass with PET-MAD, 6 runs (125 atoms): 2,692 to 2,818 s each on 4 vCPUs (AMD EPYC).", "r²SCAN relaxation of the glass in our DFT code, 6 runs (125 atoms): 127 to 565 s each on 16 vCPUs (AMD EPYC, Intel Xeon).", "levels of the glass in our DFT code, once with HSE06 and twice with dielectric-dependent PBE0, 6 runs (125 atoms): 370 to 1,237 s each on 16 vCPUs (AMD EPYC, Intel Xeon).", "melt and quench of the insulator on the channel with PET-MAD, 10 runs (307 atoms): 1,261 to 2,136 s each on 16 vCPUs (AMD EPYC).", "r²SCAN relaxation of the stack in our DFT code, 10 runs (397 atoms): 317 to 622 s each on 16 vCPUs (AMD EPYC, Intel Xeon)."]}